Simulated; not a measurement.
{"property": "how strain changes a hop's barrier", "host": "bixbyite Y2O3", "formula": "Y2O3", "defect": "an interstitial Ru", "symbol": "Ru_i", "method": "Plane-wave PAW DFT, in a supercell of 160 sites with one k-point away from Γ, Gaussian smearing of 0.01 eV and no symmetry, at 0 K and without vibrations, dispersion or spin–orbit coupling. The starts are the lowest form and the highest saddle of the lowest path for long-range travel that a search with elastic bands had found in r²SCAN, without strain and with an older build. r²SCAN relaxed the atoms to 0.005 eV/Å without strain, and to 0.01 at each strain of the series. The saddle, to twice those forces, came from a minimum-mode search that tested its curvature and order once but not its ends, and was mostly followed by relaxations across that mode and our own Newton steps along it. HSE06 and PBEsol each moved the atoms again, without strain. Each method has its own lattice and elastic constants, and its cutoff's middle is 570 eV in r²SCAN, 510 eV in HSE06 and 510 eV in PBEsol. Each relaxed cell was searched for lower electronic states, with an open shell's net spin held. A strained one starts from the unstrained structure and magnetic order, so another form may come lower under strain. Dipoles come from the stress less the perfect supercell's, averaged over the defect's own symmetry. Charged formation energies have Kumagai and Oba's correction, with r²SCAN's static permittivity and its slope in the strain. Their dipoles take the band edge's own slope, in place of the program's estimated offset. A barrier is a plain difference of energies.", "known_error": "This kind missed its check against measurements. The main methods missed five measured migration volumes, all small, by 93% of their mean size on average. Only one was in a host with a gap, germanium, where r²SCAN has the right sign but over twice the size. No saddle's anisotropy was checked. A migration volume can depend on the supercell's size, mostly in oxides and Ge. In r²SCAN a larger supercell changed 13 of 77 migration volumes by over 10% and 0.5 Å³, with a median of 19% among those. Ten of them were among the 32 in oxides, and two among the five in Ge.", "definitions": "Strain and stress are positive in tension. The conventional cell's a lies along x and its b in the plane of x and y, and tensors are listed as xx, yy, zz, yz, xz and xy. The elastic dipole is minus the formation energy's slope in the strain, with the atoms' chemical potentials fixed. The relaxation volume is that energy's slope in the pressure, where 1 Å³ is 6.24 meV/GPa. It's the crystal's change of volume at a fixed number of sites. An atom's listed neighbours are only its nearest, and may leave out bonds that are over about a tenth longer. A charged defect's values depend on where its electrons go, and have the Fermi level tied to the valence band's top unless they name the conduction band. Where a strain splits either edge, dipoles and slopes take its mean. The barrier is the saddle's energy over the lowest form's, which needn't lie beside it, and leaves out the defect's formation. The migration dipole is the saddle's less the mean over the lowest form's orientations, and a positive migration volume means that pressure raises the barrier. Under biaxial strain the crystal is a film on the named plane with a free face, and under uniaxial stress a bar along the named direction with free sides, both by linear elasticity. Slopes are for the printed orientation under each equivalent plane or direction. The series takes at each sign the one that lowers the energy most, as if the defect could turn, and does so for the form and the saddle separately, so it gives the easiest copy of this hop, which needn't be enough for long-range travel. The barrier's slopes hold only while a strain splits the lowest form's orientations by less than kT.", "notes": ["By the search, a change of spin on the way could lower the barrier.", "This charge needn't be the stable one at a given Fermi level.", "All the methods share a supercell and k-point that needn't have the host's symmetry. Where an unpaired electron has nearly equal orbitals to choose from, that can pick one or turn the dipole.", "At a biaxial strain of -2% in r²SCAN, the saddle may have changed its form, as an atom moved 0.47 Å and its energy is 46 meV lower than the stresses account for.", "At a biaxial strain of +2% in r²SCAN, the saddle may have changed its form, as an atom moved 0.39 Å.", "At some strains the program doubted the state or energy of the saddle (changed_orbitals)."], "host_crystal": {"space_group": "Ia-3", "a_b_c_Å": {"r²SCAN": [10.609, 10.609, 10.609], "HSE06": [10.587, 10.587, 10.587], "PBEsol": [10.544, 10.544, 10.544]}, "volume_per_atom_Å3": {"r²SCAN": 14.93, "HSE06": 14.83, "PBEsol": 14.65}, "bulk_modulus_GPa": {"r²SCAN": 149, "HSE06": 149, "PBEsol": 149}, "elastic_constants_in_r²SCAN_GPa": {"C11": 223, "C12": 112, "C44": 75}, "band_gap_eV": {"r²SCAN": 4.67, "HSE06": 5.69, "PBEsol": 4.12}, "gap_under_pressure_meV_per_GPa": {"r²SCAN": 27.2, "HSE06": 28.9, "PBEsol": 25.6}}, "lowest_form": {"charge": 1, "net_spin_μB": 1, "structure_in_r²SCAN": {"point_group_within_0.04_Å": "-1", "in_words": "One Ru lies between the sites, with 4 O at 2.20 Å, 2 O at 2.46 Å and 6 Y at 2.78 to 2.81 Å. The largest moments, in μB, are 0.78 on Ru.", "nearest_atoms_Å": ["Ru 0.00 0.00 0.00", "O -1.20 1.10 1.49", "O 1.09 -1.47 1.23", "O 1.20 -1.10 -1.49", "O -1.09 1.47 -1.23", "O -1.67 -1.32 -1.24", "O 1.67 1.32 1.24", "Y -0.06 -2.76 -0.35", "Y -2.77 0.28 -0.03", "Y 0.06 2.76 0.35", "Y 2.77 -0.28 0.03", "Y -0.36 -0.03 -2.79", "Y 0.36 0.03 2.79"]}, "Bader_charges_and_volumes_in_r²SCAN": "Ru +0.48 e and 16.0 Å³; the perfect host's O -1.47 e and 16.2 Å³; the perfect host's Y +2.21 e and 12.9 Å³", "elastic_dipole_eV": {"r²SCAN": [6.9, 7.0, 8.4, 1.2, 1.4, 5.1], "HSE06": [6.7, 6.8, 8.3, 1.2, 1.4, 4.8], "PBEsol": [6.7, 6.8, 7.8, 1.0, 1.1, 5.2]}, "relaxation_volume_Å3": {"r²SCAN": 8.0, "HSE06": 7.8, "PBEsol": 7.7}, "relaxation_volume_with_the_Fermi_level_at_the_conduction_band_Å3": {"r²SCAN": 12.4, "HSE06": 12.4, "PBEsol": 11.7}}, "saddle": {"charge": 1, "net_spin_μB": 1, "structure_in_r²SCAN": {"point_group_within_0.04_Å": "1", "in_words": "One Ru lies between the sites, with 2 O at 1.95 to 2.02 Å, 1 O at 2.19 Å and 2 Y at 2.55 to 2.66 Å. The host's other largest moves are Y by 0.64 Å. The largest moments, in μB, are 0.85 on Ru and 0.14 on O.", "nearest_atoms_Å": ["Ru 0.00 0.00 0.00", "O -1.06 -1.61 -0.30", "O 1.77 0.96 -0.15", "O -0.25 0.88 2.00", "Y 1.06 -0.73 -2.19", "Y -2.16 -0.54 1.45"]}, "Bader_charges_and_volumes_in_r²SCAN": "Ru +0.47 e and 17.4 Å³", "elastic_dipole_eV": {"r²SCAN": [10.7, 14.5, 10.1, 2.6, -6.0, 3.8], "HSE06": [10.5, 14.3, 9.9, 2.6, -6.1, 3.9], "PBEsol": [9.8, 13.5, 9.1, 2.6, -6.1, 4.1]}, "relaxation_volume_Å3": {"r²SCAN": 12.6, "HSE06": 12.4, "PBEsol": 11.7}, "relaxation_volume_with_the_Fermi_level_at_the_conduction_band_Å3": {"r²SCAN": 17.0, "HSE06": 17.1, "PBEsol": 15.8}}, "hop": {"largest_moves_between_its_ends": "Ru by (1.2, -1.1, 0.9) Å", "barrier_eV": {"r²SCAN": 2.32, "HSE06": 2.46, "PBEsol": 2.41}, "migration_dipole_eV": {"r²SCAN": [3.2, 7.0, 2.6, 2.6, -6.0, 3.8], "HSE06": [3.2, 7.0, 2.6, 2.6, -6.1, 3.9], "PBEsol": [2.7, 6.4, 2.0, 2.6, -6.1, 4.1]}, "migration_volume_Å3": {"r²SCAN": 4.6, "HSE06": 4.6, "PBEsol": 4.0}, "slopes_of_the_barrier": {"meV_per_%_of_biaxial_strain": {"(0 0 1)": {"r²SCAN": -76, "HSE06": -77, "PBEsol": -71}, "(0 1 0)": {"r²SCAN": 12, "HSE06": 10, "PBEsol": 18}, "(1 0 0)": {"r²SCAN": -63, "HSE06": -65, "PBEsol": -57}}, "meV_per_%_of_strain_under_uniaxial_stress": {"[1 1 0]": {"r²SCAN": -76, "HSE06": -77, "PBEsol": -78}, "[1 -1 0]": {"r²SCAN": 15, "HSE06": 15, "PBEsol": 21}, "[1 0 -1]": {"r²SCAN": -66, "HSE06": -70, "PBEsol": -66}, "[1 0 1]": {"r²SCAN": 76, "HSE06": 78, "PBEsol": 80}, "[0 1 -1]": {"r²SCAN": 5, "HSE06": 4, "PBEsol": 9}, "[0 1 1]": {"r²SCAN": -56, "HSE06": -57, "PBEsol": -54}}}, "classical_rates_with_an_assumed_prefactor_of_1e13_per_s": {"at_400_°C": {"log10_of_hops_per_s": {"r²SCAN": -4.3, "HSE06": -5.4, "PBEsol": -5.0}, "factor_at_1_GPa_of_pressure": {"r²SCAN": 0.61, "HSE06": 0.61, "PBEsol": 0.65}, "range_of_the_methods_in_decades": 1.1}}}, "agreement_of_the_methods": "Each of the defect's volumes and slopes has 3 methods. Of the 14 that aren't close to zero, they agree on every sign, and their range is a median 8% of the largest size.", "series_in_r²SCAN": {"hydrostatic_pressure": {"volume_change_%": [-1.5, 0.0, 1.5], "pressure_GPa": [2.31, 0.0, -2.16], "lowest_form": {"mean_distance_from_Ru_to_its_6_nearest_O_Å": [2.281, 2.289, 2.297]}, "saddle": {"mean_distance_from_Ru_to_its_2_nearest_O_Å": [1.982, 1.989, 1.997]}, "barrier_eV": [2.381, 2.317, 2.254]}, "biaxial_strain_on_(0 0 1)_unless_another_is_named": {"strain_%": [-2.0, -1.0, 0.0, 1.0, 2.0], "stress_GPa": [-4.7, -2.29, 0.0, 2.16, 4.2], "volume_change_per_unit_strain": 0.99, "lowest_form": {"plane": ["(0 0 1)", "(0 0 1)", null, "(1 0 0)", "(1 0 0)"], "mean_distance_from_Ru_to_its_6_nearest_O_Å": [2.278, 2.284, 2.289, 2.294, 2.299]}, "saddle": {"plane": ["(0 1 0)", "(0 1 0)", null, "(0 0 1)", "(0 0 1)"], "mean_distance_from_Ru_to_its_2_nearest_O_Å": [2.051, 1.989, 1.989, 2.036, 2.059]}, "barrier_eV": [2.213, 2.318, 2.317, 2.224, 2.077]}, "uniaxial_stress_along_[1 1 0]_unless_another_is_named": {"strain_%": [-1.0, 0.0, 1.0], "stress_GPa": [-1.81, 0.0, 1.76], "volume_change_per_unit_strain": 0.4, "lowest_form": {"direction": ["[1 -1 0]", null, "[1 1 0]"], "mean_distance_from_Ru_to_its_6_nearest_O_Å": [2.285, 2.289, 2.29]}, "saddle": {"direction": ["[1 0 1]", null, "[1 1 0]"], "mean_distance_from_Ru_to_its_2_nearest_O_Å": [1.991, 1.989, 1.996]}, "barrier_eV": [2.302, 2.317, 2.294]}}, "run_times": ["r²SCAN relaxation and search for lower states of the perfect supercell, in the DFT code (160 atoms): 117 s on 16 vCPUs (AMD EPYC).", "r²SCAN relaxation and search for lower states, in the DFT code (161 atoms): 336 s on 16 vCPUs (Intel Xeon 6975P-C).", "r²SCAN relaxations and searches for lower states under strain of the perfect supercell, in the DFT code, 7 runs (160 atoms): 205 to 550 s each on 16 vCPUs (AMD EPYC).", "r²SCAN relaxations and searches for lower states under strain, in the DFT code (161 atoms): 5,818 s on 16 vCPUs (Intel Xeon Platinum 8175M).", "r²SCAN saddle search and search for lower states, in the DFT code (161 atoms): 4,581 s on 16 vCPUs (Intel Xeon Platinum 8488C).", "r²SCAN saddle searches and searches for lower states under strain, in the DFT code (161 atoms): 8,736 s on 16 vCPUs (AMD EPYC).", "HSE06 relaxation and search for lower states of the perfect supercell, in the DFT code (160 atoms): 39 s on one H200.", "HSE06 relaxation and search for lower states, in the DFT code (161 atoms): 45 s on one H100.", "HSE06 saddle search and search for lower states, in the DFT code (161 atoms): 119 s on one H100.", "PBEsol relaxation and search for lower states of the perfect supercell, in the DFT code (160 atoms): 136 s on 8 vCPUs (AMD EPYC).", "PBEsol relaxation and search for lower states, in the DFT code (161 atoms): 503 s on 8 vCPUs (AMD EPYC 9755).", "PBEsol saddle search and search for lower states, in the DFT code (161 atoms): 734 s on 8 vCPUs (AMD EPYC 9755)."]}